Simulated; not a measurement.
{"formula": "Ca6Mg2Rh", "space_group": "Fm-3m", "property": "relaxed structure and formation energy", "method": {"name": "r²SCAN", "program": "dft", "known_error": "On alloys and other crystals with few anions or none in our tests, it missed measured formation enthalpies by 0.05 eV per atom and volumes by 1.5% on average. Its competing phases and elements may have used any of our builds. Put on one zero, their energies agreed within 0.13 meV per atom in nine of ten, but about one magnetic run in fifty ended in another state."}, "notes": ["A learned potential took the relaxation's first steps, and DFT finished it. No distortion of lower symmetry was looked for, except any that an order of spins or orbitals brings, so the crystal may be unstable against one.", "The hull is built from a list of measured and predicted phases of these elements, in the same method. Most of those were relaxed by a learned potential and then loosely by DFT, which in a few left the potential's cell as it was.", "In our tests the cohesive energies of 22 transition metals missed by 0.4 eV per atom on average, and a compound carries its elements' errors in proportion.", "The states at the Fermi level are averaged over about 0.1 eV.", "The formation energy is relative to fcc Ca, hcp Mg and fcc Rh.", "Our list of phases has no other structure of this formula, so none was compared."], "values": {"formation_energy_eV_per_atom": -0.116, "energy_above_hull_meV_per_atom": 72, "cohesive_energy_eV_per_atom": 2.49, "band_gap_eV": 0.0, "states_at_fermi_level_per_eV_per_atom": 0.72, "unenhanced_sommerfeld_coefficient_mJ_per_K2_per_mol_of_atoms": 1.7, "density_g_per_cm3": 2.06, "volume_Å3_per_atom": 35.05, "magnetic_order": "none", "dimensions_of_bonding": 3, "is_polar": false, "nearest_neighbours_Å": {"Ca–Rh": 2.7, "Ca–Mg": 3.82}, "neighbours": {"Ca": "1 Rh at 2.70 Å, 8 Ca (4 at 3.81 and 4 at 3.83 Å) and 4 Mg at 3.82 Å", "Mg": "12 Ca at 3.82 Å [cuboctahedron]", "Rh": "6 Ca at 2.70 Å [octahedron]"}, "lowest_mixture_of_other_formulas": [{"formula": "Ca5Rh", "space_group": "Pnma", "share_of_atoms": 0.667, "formation_energy_eV_per_atom": -0.215, "structure_is_from": "the Materials Project"}, {"formula": "CaMg2", "space_group": "P6_3/mmc", "share_of_atoms": 0.333, "formation_energy_eV_per_atom": -0.131, "structure_is_from": "the Materials Project"}], "energy_above_that_mixture_meV_per_atom": 72}, "structure": {"cell": {"a": 10.806}, "sites": [["Ca", "24e", 0.2495, 0, 0], ["Mg", "8c", 0.25, 0.25, 0.25], ["Rh", "4a", 0, 0, 0]], "relaxed_in": "r²SCAN", "before_relaxation": {"source": "a calculated one from the Alexandria database", "space_group": "Fm-3m", "cell": {"a": 10.789}, "sites": [["Ca", "24e", 0.2514, 0, 0], ["Mg", "8c", 0.25, 0.25, 0.25], ["Rh", "4a", 0, 0, 0]]}}, "notes_on_the_results": {"notes": ["No moments survive from a start with parallel spins. The first, coarse run had moments, which died in the relaxation."]}, "run_times": {"relaxation_and_ground_state": ["The learned potential PET-MAD, first guess at the structure, which DFT may not use (9 atoms): 14 s on 4 vCPUs (AMD EPYC).", "r²SCAN single point, 3 runs (9 atoms): from 7 s (5×5×5 k-mesh, spin-polarised, light settings) to 11 s (3×3×3 k-mesh, spin-polarised) on 4 vCPUs (AMD EPYC), summing to 25 s.", "r²SCAN relaxation, 3 runs (9 atoms): from 7 s (7×7×7 k-mesh, 2 steps) to 13 s (5×5×5 k-mesh, spin-polarised, 4 steps) on 16 vCPUs (AMD EPYC), summing to 32 s.", "r²SCAN single point with band energies (9 atoms, 5×5×5 k-mesh, bands at 47 k-points): 14 s on 4 vCPUs (AMD EPYC).", "Together these used 12 vCPU-minutes."]}}